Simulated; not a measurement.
{"formula": "LaAt2Br", "space_group": "Cmcm", "property": "relaxed structure and formation energy", "method": {"name": "r²SCAN+rVV10", "program": "our DFT code", "known_error": "On layered crystals in our tests, it missed measured formation enthalpies by 0.08 eV per atom and volumes by 1.9% on average."}, "notes": ["A learned potential took the relaxation's first steps, and DFT finished it. No distortion of lower symmetry was looked for, except any that an order of spins or orbitals brings, so the crystal may be unstable against one.", "The values with spin–orbit coupling rest on a further run, with no atom moved. All the others leave it out. In our tests on six compounds, our DFT code and VASP differed by 0.01 eV per atom on average in the coupling's effect on the formation energy.", "The hull is built from a list of measured and predicted phases of these elements, in the same method. Most of those were relaxed by a learned potential and then loosely by DFT, which in a few left the potential's cell as it was.", "Our list of phases has no other structure of this formula, so none was compared.", "Nearly all the compounds of At from which the hull is built are copies of like elements' compounds, so a missing competing phase is likelier than usual.", "Spin–orbit coupling, left out unless a result names it, is strong in At. In our r²SCAN tests it raised four astatides' formation energies by 0.2 eV per At atom, lowered KAtF₄'s by as much, and narrowed the astatides' gaps by up to 0.9 eV.", "Astatine has no stable isotope, so this crystal is radioactive.", "The gap in r²SCAN+rVV10 is typically 20 to 30% too narrow, by our tests.", "With spin–orbit coupling a gap in r²SCAN+rVV10 is usually too narrow, so it needn't be nearer the real one than the gap without."], "structure": {"cell": {"a": 4.374, "b": 14.086, "c": 10.214}, "sites": [["La", "4c", 0, 0.2391, 0.25], ["At", "8f", 0, 0.136, 0.563], ["Br", "4c", 0, 0.5964, 0.25]], "relaxed_in": "r²SCAN+rVV10", "before_relaxation": {"source": "a guess, made by putting other elements into another crystal's structure, with its cell estimated from like compounds, by learned potentials and a fit to DFT's volumes", "space_group": "Cmcm", "cell": {"a": 4.352, "b": 14.952, "c": 10.343}, "sites": [["La", "4c", 0, 0.2422, 0.25], ["At", "8f", 0, 0.1345, 0.5645], ["Br", "4c", 0, 0.6065, 0.25]]}}, "values": {"formation_energy_eV_per_atom": -1.749, "energy_above_hull_meV_per_atom": 12, "band_gap_eV": 2.34, "gap_is_direct": false, "least_direct_gap_eV": 2.44, "density_g_per_cm3": 6.74, "volume_Å3_per_atom": 39.33, "magnetic_order": "none", "formation_energy_with_spin_orbit_eV_per_atom": -1.653, "band_gap_with_spin_orbit_eV": 1.75, "least_direct_gap_with_spin_orbit_eV": 1.87, "dimensions_of_bonding": 2, "is_polar": false, "nearest_neighbours_Å": {"La–Br": 2.97, "La–At": 3.39}, "neighbours": {"La": "2 Br at 2.97 Å (95° apart) and 6 At (4 at 3.39 and 2 at 3.51 Å)", "At": "3 La (2 at 3.39 and 1 at 3.51 Å)", "Br": "2 La at 2.97 Å (95° apart)"}, "lowest_mixture_of_other_formulas": [{"formula": "LaAt3", "space_group": "Cmcm", "share_of_atoms": 0.667, "formation_energy_eV_per_atom": -1.492, "structure_is_by_analogy": true}, {"formula": "LaBr3", "space_group": "P6_3/m", "share_of_atoms": 0.333, "formation_energy_eV_per_atom": -2.301, "structure_is_from": "the Materials Project"}], "energy_above_that_mixture_meV_per_atom": 12}, "notes_on_the_results": {"notes": ["The strongest bonds, judged by their lengths, form layers, and the shortest contact between those is At–At at 4.04 Å.", "The formation energy is relative to double hcp La, solid At₂ (a calculated form, as the solid has never been made) and solid Br₂.", "The relaxed crystal is itself among the listed phases, one built by analogy with a form of LaI₂Br.", "No moments survive from a start with parallel spins.", "The band gap is indirect, from Γ to the zone-boundary point k = (0, 1, 0). The least direct gap lies at a point near k = (0, 0.83, 0). Here k is in the reciprocal axes of the conventional cell."]}, "run_times": {"relaxation_and_ground_state": ["The learned potential PET-MAD, first guess at the structure, which DFT may not use (8 atoms): 8 s on 4 vCPUs (AMD EPYC).", "Our DFT code, r²SCAN+rVV10 single point, 2 runs (8 atoms): 22 s (24 k-points) and 57 s (48 k-points, spin-polarised) on 4 vCPUs (Intel Xeon).", "Our DFT code, r²SCAN+rVV10 relaxation, 2 runs (8 atoms, 48 k-points): 42 s (2 steps) and 9.1 min (31 steps) on 4 vCPUs (Intel Xeon).", "Our DFT code, r²SCAN+rVV10 relaxation (8 atoms, 144 k-points, 2 steps): 23 s on 16 vCPUs (Intel Xeon).", "Our DFT code, r²SCAN+rVV10 single point with band energies, 2 runs (8 atoms, 48 k-points): 26 s (bands at 9 k-points) and 50 s (bands at 52 k-points) on 4 vCPUs (Intel Xeon).", "Our DFT code, r²SCAN+rVV10+SOC single point with band energies, 2 runs (8 atoms, 24 k-points): 51 s (bands at 10 k-points) and 4.8 min (with a search for the band edges over many further k-points) on 16 vCPUs (Intel Xeon).", "Together these used 2.4 vCPU-hours."]}}